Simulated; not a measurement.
{"formula": "La3Y2Co2", "space_group": "C2/m", "property": "orbital make-up of the electronic states", "method": {"name": "r²SCAN, with Löwdin's projections of the states", "program": "our DFT code", "known_error": "In our tests on 61 crystals, our DFT code and VASP agreed within 0.05 eV on a centre and 1 point on a share nine times in ten, but another choice of orbitals often changes a share by 10 to 60% of itself, and typically moves a centre by 0.1 eV, or by 0.3 for an early metal's d and 0.7 for a metal's p."}, "notes": ["Our DFT code projects the states on free atoms' orbitals, made orthogonal by Löwdin's method, and our own script averages over energy, so counts and shares are approximate.", "A shell's centre is the mean energy of the middle 80% of its filled states, over all its element's atoms, and its marks are the means around their 10% and 90% points. Its count includes its share of the bonds, so a formally empty shell has one too.", "Energies are from the Fermi level, and states are counted down to −12 eV, or −17 for La 5d and Y 4d. A shell may have gaps between its marks, so its centre is a mean and needn't be a level. Weight in a distant band can pull a mark far out, and the centre too.", "Densities of states are of both spins, and are converged to about 5%, except beside narrow peaks and in dips. Those at the Fermi level are averaged over about 0.1 eV, so beside a steep edge they take in its tail.", "The rest of the states lies in shells that aren't named, such as most elements' outer s, or in no orbital, as between the atoms. Most metals' empty p shells aren't projected on, so their neighbours' counts and shares take in part of that weight.", "The d shells of La and Y are wide enough to take in part of the neighbours' states, so their weight in the filled states and at the Fermi level can be too high.", "The f shell of La is empty in the free atom, so its count is mixed in from other states, and its weight in the filled states and at the Fermi level depends much on the projection.", "The remaining notes are on the crystal's structure and ground state.", "r²SCAN puts the magnetic metals Cr, Fe and Co too low in energy beside many of their compounds, so one that has been made can seem unstable, most of all where that element is among its competing phases."], "caution": "The crystal's structure or ground state is in some doubt; see the notes after the results.", "structure": {"cell": {"a": 12.532, "b": 3.76, "c": 9.398, "beta": 117.16}, "sites": [["La", "2a", 0, 0, 0], ["La", "4i", 0.1125, 0, 0.4317], ["Y", "4i", 0.3258, 0, 0.1829], ["Co", "4i", 0.3169, 0, 0.7528]], "relaxed_in": "r²SCAN", "starting_structure": "a calculated one from the Alexandria database"}, "values": {"filled_shells": {"La 5d": {"electrons_per_atom": 2.5, "centre_eV": -1.44, "lower_mark_eV": -3.0, "upper_mark_eV": -0.3}, "La 4f": {"electrons_per_atom": 0.2, "centre_eV": -1.11, "lower_mark_eV": -2.4, "upper_mark_eV": -0.1}, "Y 4d": {"electrons_per_atom": 1.9, "centre_eV": -1.24, "lower_mark_eV": -2.7, "upper_mark_eV": -0.2}, "Co 3d": {"electrons_per_atom": 7.8, "centre_eV": -1.92, "lower_mark_eV": -2.8, "upper_mark_eV": -1.0}}, "states_at_the_fermi_level_per_eV_per_atom": 1.02, "mean_states_per_eV_per_atom_in_ranges_from_the_fermi_level": {"−1.5 to 0 eV": 1.36, "−0.3 to 0 eV": 0.91, "0 to 0.3 eV": 0.9, "0 to 1.5 eV": 1.22}, "shares_at_the_fermi_level_percent": {"La 5d": 41, "Y 4d": 29, "Co 3d": 11, "La 4f": 5, "the rest": 15}, "states_at_the_fermi_level_per_eV_per_atom_of_its_element": {"La 5d": 0.98, "La 4f": 0.11, "Y 4d": 1.04, "Co 3d": 0.39}}, "ground_state": {"method": "r²SCAN", "program": "our DFT code", "energy_above_hull_meV_per_atom": 83, "magnetic_order": "antiferromagnetic"}, "notes_on_the_results": {"notes": ["Within 1.5 eV of the Fermi level the density of states, per eV and atom and averaged over about 0.1 eV, is highest (2.22) at −1.30 eV. It stays above half of that from −1.88 to −0.68 eV, which reaches beyond those 1.5 eV. Within 1.5 eV of the Fermi level it is lowest (0.67) at −0.30 eV.", "The remaining notes are on the crystal's structure and ground state.", "Only some starts reach its moments, and DFT often gives such a metal moments that the real one lacks, so this one's may not be real."]}, "run_times": {"this_property": ["Our DFT code, r²SCAN single point with density of states (7 atoms, 10×10×10 k-mesh, 19×19×19 k-mesh for the density of states, spin-polarised): 14 min on 16 vCPUs (AMD EPYC)."]}}